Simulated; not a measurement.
{"film": "amorphous In–Sn–Zn oxide (In:Sn:Zn = 3:1:2)", "defect": "a proton", "series": "Protons in whole cells of amorphous oxides, from film to film", "method": "Plane-wave PAW DFT in our DFT code, at the one k-point (¼, ¼, ¼) and at the film's own fixed lattice. r²SCAN found the structures, with the middle of a smooth cutoff at 330 eV in the searches and then at 540 eV. HSE06, DD-PBE0 and HISS are single points at those structures, at 510 eV. DD-PBE0 has 1/ε∞ = 0.251 of exact exchange, by the film's calculated ε∞, and HISS is a double range-separated hybrid. An even number of electrons was relaxed without spin, and then tested for a lower magnetic state in r²SCAN, but not in the hybrids. \"HSE06, relaxed\" has each structure converged again in HSE06. The search alone was at the k-point (½, ½, ½). A site is named by the metals about its O in the perfect film. The proton was relaxed from three starts on every O, and from more on the lower ones, with no anneal of the film. The hydride was relaxed in holes throughout the cell, and again about the lowest. A minimum or a hop wasn't kept if its atoms that move over 0.5 Å are 20 or more, and form a chain across the cell, and so join their own images. A glass can relax for good when it's disturbed. So at low or limiting minima the defect was undone and the film relaxed, and any gain of over 0.05 eV was added back there, and at each minimum that is nearer to that film than to the first. That test can miss a gain, so a low site may still owe some of its depth to one. It can also find a gain that a form hadn't taken, which puts that form too high. H⁻ was also searched at a few single sites of the same cell, at (¼, ¼, ¼) and with its hops. The lowest of those forms count too where, after tests for a chain and for a gain, they lie clearly under the others in r²SCAN or in a hybrid's single point. At −1, H was also searched throughout the cell as a hydroxyl beside two electrons that metals trap, mostly by drawing two metals together as the O between them made way, or by making room for a lone pair on any Sn, Sb or Ge. That search was at (¼, ¼, ¼), and passed over any form whose undoing left the glass itself lower. Each such form has its own correction for images. It had no hops, so how fast it arises is unknown. The table's energies are r²SCAN single points at 540 eV on the search's structures. An O's lowest minimum may also be one that the search for hops came upon, and the low sites were searched hardest. The cell's lowest were relaxed again at 540 eV. A formation energy has the Fermi level at the same method's conduction edge, with the atoms at rest, counts O from ½O₂ and H from ½H₂, and has Kumagai and Oba's correction for a charge's images, as the mean over the cell's converged structures at that charge. The level is the Fermi level at which the lowest forms that were found at the two charges tie, wherever they lie in the cell. It's counted from that edge, so one in the gap is negative. Lengths, charges and harmonic wavenumbers are r²SCAN's. A metal counts as bonded to O and to H within 2.65 and 2.45 Å for In, 2.6 and 2.35 Å for Sn and 2.5 and 2.25 Å for Zn. A bond to O is broken or made if it passes that by 0.15 Å on both sides.", "film's_making": "The film is modelled by 6 cubic and periodic cells of 145 atoms, with no surface and no hydrogen of their own. They're fully oxidised (In at +3, Sn at +4, Zn at +2), so no cation dopes them, and they have no carriers. A learned potential cooled each from a melt, at 30 K/ps from 1,900 to 700 K, at no pressure. Its cations began mixed at random, and cells so small can't show whether they would separate. r²SCAN relaxed the cells to zero pressure, though a cube keeps a shear stress, mostly of 1 to 2 GPa, and aged them: it put a vacancy (neutral, and +2) or a proton at each O, or a hydride beside each metal atom, relaxed, undid that and relaxed again, and kept forms that were over 0.04 eV lower with no O–O or metal–metal bond. A wider search can still find lower ones. A sputtered or ALD film isn't made so, and its structure may differ.", "known_errors": "The following tests are of the same methods in amorphous In–Ga–Zn oxides, and not in this film. In six cells of different compositions, r²SCAN's search for the proton went on with more starts at every O and about 70% more hops, which lowered the lowest site in one, by 0.06 eV. An anneal by a learned potential, of 32 ps at up to 900 K, then led to a deeper site in two, by 0.12 and 0.18 eV (9 and 15% of the long-range barrier), or in all six, by up to 0.5, if changes that span the cell count. None of those cells was of lowered density. Some of a site's depth in a hybrid may be a gain of the film's that r²SCAN lacks. The remaining tests were of defects at single sites in such films. Forms in five compositions were relaxed again in cells eight times as large, in r²SCAN at the lower cutoff and with no new search. Some bare vacancies then gave their electrons to the band, and fell by 0.4 to 1.5 eV (30% of r²SCAN's gap or more), so the small cell can hold forms that a film wouldn't. They were all three neutral ones whose filled level lay within 0.3 eV of the conduction edge, three of 13 from there to 0.7, and seven of nine at +1 within 0.6, but none of 13 deeper forms. With electrons kept at the defect, 39 levels moved by 0.05 eV (root mean square; 4% of that gap), and 81 formation energies by 0.06, but 20 others, in which more than five atoms move over 0.5 Å, by 0.18 (15%). At the same structures, 16 r²SCAN levels differed in VASP by 0.04 eV, and 40 formation energies by 0.07 (root mean squares; 3 and 5% of the gap). From each method's conduction edge, 29 levels lay on average 0.57 eV higher in r²SCAN than in the RPA with G₀W₀'s edge, and 0.40 higher in HSE06 (19 and 14% of G₀W₀'s gap). DD-PBE0's and HISS's differed from the RPA's by 2 and 5% of it (root mean squares), though their gaps are 17% wider. Those tests were made before the hydroxyl was searched at −1. With about twice the starts its energy stayed within 0.05 eV at 17 of 24 sites, fell at six, by up to 0.3 eV (about 25% of r²SCAN's gap), and rose at one, by 0.4. A site then also starts from the whole cell's other minima, which lowered about one in eight, by a median of 0.3 eV and up to 1.2. Others may be missed by as much. In cells eight times as large, 20 forms with two electrons trapped beside one H were relaxed again too. Five of the nine whose filled level lay over r²SCAN's conduction edge or within 0.3 eV of it gave them to the band, but none of 11 deeper ones. With their electrons kept, their levels moved by 0.05 eV (root mean square; 3% of r²SCAN's gap). With the hydroxyl, 13 r²SCAN levels differed in VASP by 0.02 eV (2% of the gap), and 11 lay on average 0.57 eV over the RPA's, HSE06's 0.36 over, DD-PBE0's 0.04 under and HISS's 0.06 over (19, 12, 1 and 2% of G₀W₀'s gap). The correction for images puts its whole charge at the H, which by a model of two point charges lowers its level by about 0.02 eV.", "lab_check": "Nothing that this method gives for defects in this film has been checked against measurements. Against six measured amorphous oxides with Sn or Mg, HSE06's gaps were on average 31% too narrow, and HISS's and DD-PBE0's 12 and 15% off (root mean squares). What follows is of the same method in oxides of In, Ga and Zn alone. We found no measured thermodynamic level or formation energy of this defect in an amorphous film, so those and their trends with composition are unchecked. r²SCAN and HSE06 make H a shallow donor in crystalline ZnO, In₂O₃ and β-Ga₂O₃, as H or muonium is observed to be, while DD-PBE0 and HISS put its (+1/−1) level 0.3 eV under β-Ga₂O₃'s conduction edge. In dense amorphous InGaZnO₄ each method makes the lowest H⁺ stabler than the lowest H⁻ up to the conduction edge, in all eight cells, and in HSE06 no neutral atom was stable at any of 58 sites, as measured carriers and muons imply. A hydroxyl beside two trapped electrons, which was searched after that check, is stabler than the cell's lowest H⁺ at the edge in one of them in DD-PBE0 and HISS, and in none in r²SCAN or HSE06. With no bar set, H⁻'s filled level there (at the 50 or so sites where it stood out from the valence band) was on average 27% shallower in HSE06 than a measured state that grows with H but may be OH's, and 3 to 6% deeper in HISS and DD-PBE0. Five of hydrogen's harmonic wavenumbers in crystalline ZnO and In₂O₃ were 5.3% from measured ones in r²SCAN (root mean square, with the stretches' anharmonicity taken out), which just misses our bar of 5%. HSE06's gap of amorphous InGaZnO₄ is 21% under measured ones, and DD-PBE0's and HISS's are 8 to 9% over.", "cell": {"name": "cell 4", "atoms": "In30 Sn10 Zn20 O85", "side_Å": 12.25, "film's_density_g/cm³": 6.55, "defects_per_cm³": "5e+20"}, "table_in_r²SCAN": {"columns": "the O and its metals; and at its lowest minimum, H's distances to that O and to the next in Å, the furthest move of an atom of the film in Å, and the energy. Energies are in eV, over the table's lowest.", "rows": ["60 InZn3 0.985 1.93 0.7 0.25", "61 In2Zn2 0.973 2.37 0.7 0.77", "62 In3Sn 0.978 2.05 0.9 0.86", "63 In3Zn 1.016 1.56 0.4 0.41", "64 In2SnZn 0.993 1.62 0.4 0.31", "65 In3 0.978 2.09 0.7 0.00", "66 In3Zn 0.970 2.38 0.9 0.61", "67 In2Sn 0.969 2.20 0.3 0.49", "68 In3Zn 0.983 1.68 0.6 0.30", "69 In2Sn 1.000 1.79 1.2 0.25", "70 Sn3 1.021 1.54 0.7 0.76", "71 InSnZn2 0.980 2.18 0.6 1.10", "72 In2Zn 0.974 2.29 0.7 0.15", "73 In3 0.992 1.69 1.5 0.46", "74 Sn2Zn 0.974 2.17 0.3 0.76", "75 In4 1.017 1.56 0.5 1.41", "76 SnZn3 0.989 1.78 0.5 1.22", "77 In2SnZn 0.996 1.75 0.4 1.23", "78 In3Zn 0.978 1.95 0.8 0.56", "79 InSnZn 0.983 2.10 0.7 0.34", "80 In2Zn2 1.029 1.53 0.4 0.75", "81 In2Zn2 0.975 2.03 0.7 0.15", "82 In2SnZn 0.999 1.74 0.5 1.52", "83 In5 1.007 1.68 0.8 0.89", "84 In2Sn 0.986 1.77 0.2 0.43", "85 SnZn2 1.017 1.61 0.2 0.18", "86 In3Zn 0.999 1.60 0.6 0.65", "87 In2SnZn 0.983 1.92 0.9 0.56", "88 In2Zn2 0.996 1.70 0.9 0.69", "89 In2Sn 0.998 1.79 0.3 0.36", "90 In3 0.970 2.03 0.2 0.24", "91 In2SnZn 0.982 1.89 0.3 0.62", "92 In3 0.975 2.29 0.3 0.20", "93 InSnZn2 1.004 1.73 0.9 0.81", "94 In2Zn2 0.993 1.72 0.6 0.58", "95 InSnZn 0.989 1.90 0.7 0.46", "96 InSnZn2 1.000 1.81 0.8 0.41", "97 In4 0.997 1.73 0.6 0.46", "98 InSn2 1.014 1.63 0.3 0.70", "99 InSn2 0.970 2.51 0.8 0.77", "100 In2Zn2 0.995 1.76 0.6 0.94", "101 In3 0.998 1.69 0.4 0.30", "103 In3Zn 0.980 1.91 1.0 0.58", "104 In2Zn2 0.975 2.28 1.9 0.04", "105 In2SnZn 1.003 1.76 0.4 2.01", "106 In2Zn2 0.972 2.15 0.4 0.08", "107 In2SnZn 0.971 2.17 0.8 0.81", "108 In3Zn 0.996 1.75 1.0 0.45", "109 InSn2 1.004 1.76 0.3 0.44", "110 In4 0.966 2.46 0.4 0.39", "111 InSnZn2 0.976 2.24 0.9 0.76", "112 InZn3 0.988 1.90 1.3 0.14", "113 InSnZn 1.082 1.41 0.9 0.79", "114 In2SnZn 0.987 1.87 0.3 1.05", "115 In4 0.996 1.81 0.9 0.56", "117 In2Zn2 0.984 1.80 1.2 0.32", "118 In2SnZn 1.053 1.42 0.7 0.75", "119 In2Sn 0.972 2.13 0.7 0.35", "120 InZn3 1.002 1.65 1.2 0.70", "121 In2SnZn 0.983 1.92 1.6 1.40", "122 In2Zn2 0.972 2.45 0.5 0.14", "124 In2Zn2 0.999 1.65 1.5 0.30", "125 InSnZn2 0.988 1.99 1.9 0.36", "126 In2SnZn 1.029 1.42 0.8 0.02", "127 In2Zn2 0.997 1.60 0.7 0.51", "128 InZn3 0.971 2.08 1.1 0.57", "129 In3Sn 1.004 1.64 0.4 0.97", "130 In2SnZn 1.053 1.44 0.7 0.58", "131 InSnZn2 0.984 1.78 0.8 1.05", "132 In3Sn 0.980 1.91 1.1 0.69", "133 In3Sn 0.994 1.69 0.8 0.50", "134 In3Zn 0.989 1.81 0.6 0.23", "135 In3Zn 0.978 2.04 0.7 0.72", "136 InSn2 1.004 1.66 0.2 0.07", "137 In3Zn 1.021 1.55 0.4 0.57", "138 In3Sn 0.981 1.93 0.6 1.16", "139 Sn3 1.004 1.59 0.5 0.65", "140 In2Sn 1.004 1.79 0.2 0.44", "141 Sn2Zn 1.029 1.59 0.4 0.57", "142 Sn2Zn2 0.974 2.38 0.7 1.46", "143 In2Sn2 0.989 1.76 0.8 1.26"], "mean_eV": 0.61, "standard_deviation_eV": 0.39, "mean_by_metals_eV": {"In3": "0.24 at 5 sites", "In2Sn": "0.39 at 6 sites", "InZn3": "0.42 at 4 sites", "In2Zn2": "0.44 at 12 sites", "InSn2": "0.50 at 4 sites", "In3Zn": "0.51 at 10 sites", "InSnZn": "0.53 at 3 sites", "In4": "0.71 at 4 sites", "InSnZn2": "0.75 at 6 sites", "In3Sn": "0.84 at 5 sites", "In2SnZn": "0.91 at 12 sites"}}, "O_on_which_no_minimum_was_kept": {"In3Zn": 2, "In3Sn": 1, "InSnZn2": 1}, "cell's_gap_eV": {"r²SCAN": 1.01, "HSE06": 2.08, "DD-PBE0": 2.78, "HISS": 2.96, "HSE06, relaxed": 2.17}, "lowest_at_charge_+1": [{"site": "O 65 (In3)", "its_metals_in_the_perfect_film_(and_how_many_O_each_has)": "In at 2.07 Å (4 O), In at 2.17 Å (6 O), In at 2.22 Å (6 O)", "hydrogen_is": "a hydroxyl", "hydrogen": [{"nearest_O_Å": 0.978, "next_O_Å": 2.09, "between_those_O_Å": 2.9, "nearest_O's_metals": "In at 2.16 Å (5 O), In at 2.36 Å (6 O)", "Bader_charge_e": 0.6}], "H's_wavenumbers_cm⁻¹": [3538, 1003, 726], "film's_change": {"furthest_move": "In by 0.74 Å", "move_over_0.5_Å": "2 In, 2 Zn and 1 O", "bonds_broken": "1 In–O and 1 Zn–O", "bonds_made": "1 In–O and 1 Zn–O"}, "atoms_within_3.5_Å_xyz": "H 0.00 0.00 0.00; O 0.73 -0.33 0.55; O -0.66 1.79 -0.86; In 0.68 1.00 2.25; O -2.58 -0.45 -0.28; Zn -0.01 1.06 -2.48; In 0.92 -2.67 0.32; O -0.59 -2.56 -1.10; O 1.48 -0.27 -2.67; In 2.84 0.04 -1.17; O -1.27 -0.43 -2.96; In -2.14 -2.48 0.49; Zn 0.33 3.32 -0.20; O 1.37 2.79 1.38", "formation_energy_eV": {"r²SCAN": -1.28, "HSE06": -1.18, "DD-PBE0": -0.87, "HISS": -0.84, "HSE06, relaxed": -1.13}}, {"site": "O 126 (In2SnZn)", "its_metals_in_the_perfect_film_(and_how_many_O_each_has)": "Zn at 2.03 Å (5 O), Sn at 2.07 Å (6 O), In at 2.24 Å (6 O), In at 2.37 Å (6 O)", "hydrogen_is": "a hydroxyl", "hydrogen": [{"nearest_O_Å": 1.028, "next_O_Å": 1.42, "between_those_O_Å": 2.44, "nearest_O's_metals": "Zn at 2.05 Å (5 O), Sn at 2.14 Å (6 O), In at 2.27 Å (6 O)", "Bader_charge_e": 0.64}], "H's_wavenumbers_cm⁻¹": [2454, 1299, 1054], "film's_change": {"furthest_move": "In by 0.84 Å", "move_over_0.5_Å": "3 In and 1 O", "bonds_broken": "2 In–O", "bonds_made": "1 In–O"}, "atoms_within_3.5_Å_xyz": "H 0.00 0.00 0.00; O -0.43 -0.50 -0.79; O 0.45 0.57 1.22; In 0.36 -1.50 1.90; O 1.47 1.73 -1.19; In -0.29 1.23 -2.26; Sn -2.21 -1.61 -0.37; O 2.28 -1.34 0.90; Zn 0.16 -1.91 -2.15; In 2.57 0.87 1.10; O -0.85 -2.81 0.75; O -2.93 0.63 -0.44; Zn -1.88 2.35 0.39; In 0.04 1.85 2.76; O -0.97 2.98 -1.25; O -2.80 -1.29 1.53; O 0.44 -0.44 -3.44", "formation_energy_eV": {"r²SCAN": -1.27, "HSE06": -1.2, "DD-PBE0": -0.9, "HISS": -0.89, "HSE06, relaxed": -1.15}}, {"site": "O 65 (In3)", "its_metals_in_the_perfect_film_(and_how_many_O_each_has)": "In at 2.07 Å (4 O), In at 2.17 Å (6 O), In at 2.22 Å (6 O)", "hydrogen_is": "a hydroxyl", "hydrogen": [{"nearest_O_Å": 0.977, "next_O_Å": 2.13, "between_those_O_Å": 2.93, "nearest_O's_metals": "In at 2.15 Å (5 O), In at 2.33 Å (6 O)", "Bader_charge_e": 0.6}], "H's_wavenumbers_cm⁻¹": [3557, 996, 706], "film's_change": {"furthest_move": "In by 0.74 Å", "move_over_0.5_Å": "2 In", "bonds_broken": "2 In–O", "bonds_made": "1 In–O"}, "atoms_within_3.5_Å_xyz": "H 0.00 0.00 0.00; O 0.74 -0.32 0.56; O -0.64 1.83 -0.89; In 0.71 1.03 2.24; O -2.54 -0.41 -0.30; Zn 0.02 1.09 -2.49; O -0.55 -2.52 -1.13; In 0.97 -2.63 0.29; O 1.52 -0.25 -2.70; In 2.89 0.09 -1.22; O -1.23 -0.40 -2.99; In -2.10 -2.45 0.47; Zn 0.35 3.35 -0.21; O 1.40 2.80 1.36", "formation_energy_eV": {"r²SCAN": -1.26, "HSE06": -1.16, "DD-PBE0": -0.86, "HISS": -0.83, "HSE06, relaxed": -1.12}}, {"site": "O 104 (In2Zn2)", "its_metals_in_the_perfect_film_(and_how_many_O_each_has)": "Zn at 1.99 Å (4 O), Zn at 2.14 Å (5 O), In at 2.19 Å (6 O), In at 2.23 Å (6 O)", "hydrogen_is": "a hydroxyl", "hydrogen": [{"nearest_O_Å": 0.975, "next_O_Å": 2.28, "between_those_O_Å": 3.02, "nearest_O's_metals": "Zn at 1.97 Å (4 O), In at 2.29 Å (6 O), In at 2.48 Å (6 O)", "Bader_charge_e": 0.59}], "H's_wavenumbers_cm⁻¹": [3589, 912, 730], "film's_change": {"furthest_move": "Zn by 1.87 Å", "move_over_0.5_Å": "2 Zn and 1 O", "bonds_broken": "1 In–O and 5 Zn–O", "bonds_made": "1 In–O and 4 Zn–O"}, "atoms_within_3.5_Å_xyz": "H 0.00 0.00 0.00; O 0.34 0.89 0.22; O -1.41 -0.75 -1.62; Zn 0.93 1.55 -1.54; O -0.51 -2.13 0.96; In -1.76 1.75 1.20; Zn 1.45 -2.34 0.51; In 1.53 0.96 2.18; O -0.57 0.89 2.78; Zn -1.30 -1.03 2.47; O -2.79 -0.27 1.44; In -1.16 -2.79 -1.13; O 1.96 -1.22 2.30; O -2.80 1.53 -0.64; O 2.20 0.29 -2.39; Sn -3.17 -0.55 -0.61", "formation_energy_eV": {"r²SCAN": -1.25, "HSE06": -1.2, "DD-PBE0": -0.89, "HISS": -0.9, "HSE06, relaxed": -1.17}}], "lowest_H⁻_at_charge_−1,_from_154_starts": [{"hydrogen_is": "H on metal", "hydrogen": [{"nearest_O_Å": 2.406, "its_metals": "Zn at 1.72 Å (4 O), In at 1.83 Å (4 O)", "Bader_charge_e": -0.43}], "H's_wavenumbers_cm⁻¹": [1626, 822, 783], "film's_change": {"furthest_move": "O by 0.92 Å", "move_over_0.5_Å": "2 O and 1 Zn", "bonds_broken": "3 Zn–O", "bonds_made": "1 In–O and 1 Zn–O"}, "atoms_within_3.5_Å_xyz": "H 0.00 0.00 0.00; Zn -0.42 -0.08 1.67; In -0.85 0.86 -1.37; O 0.55 2.28 -0.53; O 0.34 -2.15 1.11; O -1.55 -1.14 -1.83; O -2.22 -1.00 1.11; O 1.08 0.85 2.43; O 2.82 -0.20 -0.31; Sn 2.06 -2.03 0.11; In -1.49 -2.62 0.03; O -2.77 1.51 -0.83; In 2.60 1.93 -0.97; O 1.76 -2.44 -1.77", "formation_energy_eV": {"r²SCAN": 1.16, "HSE06": 1.12, "DD-PBE0": 0.8, "HISS": 0.7, "HSE06, relaxed": 1.06}}, {"hydrogen_is": "H on metal", "hydrogen": [{"nearest_O_Å": 2.491, "its_metals": "Sn at 1.86 Å (5 O), In at 2.07 Å (4 O)", "Bader_charge_e": -0.42}], "H's_wavenumbers_cm⁻¹": [1375, 830, 706], "film's_change": {"furthest_move": "Sn by 0.26 Å"}, "atoms_within_3.5_Å_xyz": "H 0.00 0.00 0.00; Sn -1.83 -0.29 -0.05; In 1.97 -0.01 0.64; O 0.72 -0.34 2.36; O 0.22 2.30 1.09; O -1.27 -1.31 -1.81; O 0.47 1.05 -2.39; O -1.41 -2.17 0.77; O -2.20 1.62 -0.84; O -2.23 0.42 1.86; O 2.56 -1.17 -1.03; Zn 1.45 2.33 -1.38; Zn -0.36 -2.07 2.33; In -0.56 1.36 2.86; O 2.68 1.89 0.03; In -0.70 -3.23 -0.96", "formation_energy_eV": {"r²SCAN": 1.17, "HSE06": 1.09, "DD-PBE0": 0.78, "HISS": 0.7, "HSE06, relaxed": 1.05}}, {"hydrogen_is": "H on metal", "hydrogen": [{"nearest_O_Å": 2.529, "its_metals": "In at 1.78 Å (4 O), In at 2.30 Å (4 O)", "Bader_charge_e": -0.42}], "H's_wavenumbers_cm⁻¹": [1596, 592, 572], "film's_change": {"furthest_move": "O by 1.41 Å", "move_over_0.5_Å": "1 O", "bonds_broken": "1 In–O", "bonds_made": "1 In–O"}, "atoms_within_3.5_Å_xyz": "H 0.00 0.00 0.00; In 1.23 -0.41 -1.22; In -0.90 -0.06 2.11; O -0.29 1.92 1.62; O -1.59 -1.66 1.06; Zn -1.50 2.26 0.16; O 2.54 -1.03 0.46; O -2.47 1.04 -0.92; O 1.60 1.71 -1.65; O -0.09 -0.99 -2.73; Zn -1.59 0.36 -2.42; In 1.39 2.85 0.18; O 0.91 -0.48 3.09; Zn 2.55 0.00 2.10", "formation_energy_eV": {"r²SCAN": 1.35, "HSE06": 1.15, "DD-PBE0": 0.83, "HISS": 0.63, "HSE06, relaxed": 1.12}, "notes": ["It came from the search at a single site, whose runs are in that one's record.", "The film doesn't go back once this form is undone, but in r²SCAN stays 0.47 eV over where it began, which could hide a gain of its own."]}], "level_(+1/−1)_with_H⁻_alone_at_−1,_from_the_conduction_edge_eV": {"r²SCAN": 1.22, "HSE06": 1.15, "DD-PBE0": 0.84, "HISS": 0.76, "HSE06, relaxed": 1.11}, "methods_agree_on_its_sign": true, "lowest_hydroxyls_beside_two_trapped_electrons_at_charge_−1,_from_373_starts": [{"hydrogen_is": "a hydroxyl", "hydrogen": [{"nearest_O_Å": 0.984, "next_O_Å": 1.92, "between_those_O_Å": 2.85, "nearest_O's_metals": "In at 2.15 Å (6 O), In at 2.16 Å (6 O), In at 2.54 Å (5 O)", "Bader_charge_e": 0.61}], "trapped_electrons": {"of_the_highest_filled_level": "Sn with 4 O has 32% (and gains 1.05 e)"}, "H's_wavenumbers_cm⁻¹": [3354, 955, 836], "film's_change": {"furthest_move": "O by 1.58 Å", "move_over_0.5_Å": "2 O and 1 Zn", "bonds_broken": "2 Sn–O and 1 Zn–O", "bonds_made": "2 Zn–O"}, "atoms_within_3.5_Å_xyz": "H 0.00 0.00 0.00; O -0.01 0.38 -0.91; O 0.57 -0.18 1.83; O -0.42 2.49 1.04; In -1.70 -0.15 -2.15; In 1.41 -0.30 -2.38; O -2.67 0.80 -0.48; O 2.62 -0.88 -0.72; In 1.07 2.65 -0.53; Sn -0.52 -2.85 0.29; In 2.46 -0.79 1.37; Zn -2.32 1.26 1.31; Zn 0.68 1.63 2.46; O 1.60 1.87 -2.40; Zn -0.56 -1.09 3.22", "formation_energy_eV": {"r²SCAN": 0.16, "HSE06": -0.05, "DD-PBE0": -0.37, "HISS": -0.36, "HSE06, relaxed": -0.1}, "notes": ["Here, in r²SCAN, the highest filled level lies over the conduction edge or within 0.3 eV of it, so in a larger cell the band may take its electrons."]}], "that_level_with_the_lower_of_H⁻_and_a_hydroxyl_beside_two_trapped_electrons_eV": {"r²SCAN": 0.72, "HSE06": 0.58, "DD-PBE0": 0.27, "HISS": 0.27, "HSE06, relaxed": 0.53}, "methods_agree_on_that_one's_sign": true, "note_on_it": "In r²SCAN it rests on a shallow trap, whose electrons the band may take in a larger cell.", "notes": ["The defect was undone at 58 minima of charge +1, and the film gained under 0.05 eV at each."], "run_times": ["rough r²SCAN relaxations of a search, in our DFT code, 169 runs (145 to 146 atoms): 50 to 2,087 s each on 4 vCPUs (AMD EPYC, AMD EPYC 9755, Intel Xeon).", "r²SCAN single points at the search's sites, with the search for lower states, in our DFT code, 5 runs (146 atoms): 11 to 80 s each on one H100.", "r²SCAN relaxation and single point, in our DFT code, 11 runs (145 to 146 atoms): 116 to 826 s each on 8 vCPUs (AMD EPYC, Intel Xeon).", "single points in HSE06, DD-PBE0, HISS, with the search for lower states, in our DFT code, 26 runs (145 to 146 atoms): 35 to 58 s each on one H100.", "HSE06 relaxation and single point, in our DFT code, 11 runs (145 to 146 atoms): 20 to 25 s each on one H100.", "single points in r²SCAN, HSE06, DD-PBE0, HISS, with the search for lower states, in our DFT code (145 atoms): 108 s on one H100.", "single points in HSE06, with the search for lower states, in our DFT code (145 atoms): 38 s on one H100.", "the whole cell's rough r²SCAN force constants, by finite differences, in our DFT code, 23 runs (146 atoms): 99 to 141 s each on one H100.", "r²SCAN saddle search and single point, in our DFT code, 15 runs (146 atoms): 168 to 841 s each on 8 vCPUs (AMD EPYC, Intel Xeon).", "HSE06 saddle search and single point, in our DFT code, 15 runs (146 atoms): 25 to 54 s each on one H100.", "the molecule H₂ in each method, in our DFT code (2 atoms): 128 s on 8 vCPUs (AMD EPYC).", "r²SCAN force constants by finite differences, in our DFT code, 10 runs (146 atoms): 153 to 1,042 s each on 8 vCPUs (AMD EPYC, Intel Xeon)."]}